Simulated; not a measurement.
{"formula": "CoSb2O6", "space_group": "P4_2/mnm", "property": "relaxed structure and ground state", "method": {"name": "vdW-DF-cx", "program": "VASP 6.6.1", "in_general": "The crystal is relaxed with density functional theory in VASP, a plane-wave PAW code, using vdW-DF-cx, a nonlocal van der Waals functional, with spin. DFT starts from a learned potential's guess (PET-MAD or PET-OMat) where that lies near the starting structure, and from the starting structure too where the guess goes far. A few collinear magnetic orders are tried wherever a moment survives, and the relaxation keeps the starting symmetry unless such an order lowers it. All this is at 0 K, for perfectly ordered crystals, without zero-point energy, spin–orbit coupling or a Hubbard U. VASP gives the energies, forces and stresses, and our own optimiser moves the atoms and the cell, with the stress corrected for the finite cutoff.", "caveats": ["This functional's exchange is a GGA's, which makes a magnetic insulator's gap far too narrow, or closes it. In our test rev-vdW-DF2 gave NiCl₂ 1.0 eV, where HSE06 gave 4.2.", "The ground state's runs didn't search the filling of the open d or f shell, so a state of lower energy, perhaps with a gap, may have been missed."]}, "notes": ["This functional's exchange is a GGA's, which makes a magnetic insulator's gap far too narrow, or closes it. In our test rev-vdW-DF2 gave NiCl₂ 1.0 eV, where HSE06 gave 4.2."], "structure": {"cell": {"a": 4.67, "c": 9.421}, "sites": [["Co", "2a", 0, 0, 0], ["Sb", "4e", 0, 0, 0.3327], ["O", "4f", 0.3049, 0.3049, 0], ["O", "8j", 0.3047, 0.3047, 0.3312]], "relaxed_in": "vdW-DF-cx", "starting_structure": "a measured one from the Crystallography Open Database", "before_relaxation": {"space_group": "P4_2/mnm", "cell": {"a": 4.65, "c": 9.276}, "sites": [["Co", "2a", 0, 0, 0], ["Sb", "4e", 0, 0, 0.3358], ["O", "4f", 0.3082, 0.3082, 0], ["O", "8j", 0.3026, 0.3026, 0.3264]]}}, "values": {"volume_Å3_per_atom": 11.41, "density_g_per_cm3": 6.44, "formation_energy_eV_per_atom": -1.317, "band_gap_eV": 0.0, "magnetic_order": "antiferromagnetic", "net_spin_moment_μB_per_formula_unit": 0.0, "largest_atomic_spin_moment_μB": 2.47}, "measured": ["Measured at an unlisted temperature: a = 4.650 Å and c = 9.276 Å (Reimers et al., Journal of Solid State Chemistry 83, 20, 1989; COD 1530639). The relaxed volume is 2.4% larger. In the measured cell, the relaxed fractional coordinates put every atom within 0.05 Å of its measured place."], "notes_on_the_results": {"notes": ["Relaxed CoSb₂O₆: space group P4_2/mnm, 18 atoms in the primitive cell, 11.41 Å³ per atom, 6.44 g/cm³", "Neighbours: Co has 6 O (2 at 2.01 and 4 at 2.05 Å) [CoO₆ octahedron, angles 78 to 102°]. Sb has 6 O (4 at 2.01 and 2 at 2.04 Å) [SbO₆ octahedron, angles 79 to 101°]. O1 has 1 Co at 2.01 Å and 2 Sb at 2.04 Å. O2 has 2 Sb at 2.01 Å and 1 Co at 2.05 Å. The shortest Co–Sb distance is 3.13 Å and Sb–Sb 3.15 Å.", "Formation energy: −1.317 eV per atom, from ferromagnetic hcp Co (space group P6_3/mmc), rhombohedral Sb (space group R-3m) and O₂ molecules.", "Magnetism: antiferromagnetic, with no net moment. Spins are opposed in half of the Co–Co pairs at 4.67 Å and in half at 5.75 Å. The spins form (100) layers 2.3 Å apart, two up and two down. The moments within atomic spheres, whose radii are about 0.4 of each atom's shortest bond and so grow with it, are Co ±2.47, O1 ±0.05, O2 ±0.05 μB.", "This is the lowest state found from six collinear starts. On the structure relaxed from parallel spins, rougher runs with fewer k-points give the states these energies in meV per Co, by the share of Co–Co pairs that are opposed: this order (half at 4.67 Å and half at 5.75 Å), −12.9; parallel, 0; all at 4.67 Å and half at 5.75 Å, +2.6; none at 4.67 Å and half at 5.75 Å, +5.6. With the full k-points, and relaxed only where that promised a gain, this state lies 10.1 meV per Co below parallel spins. Relaxing this order promised next to no gain, so its structure is the one to which the parallel start relaxed. The list leaves out further states, from +12.9 up.", "Band gap (vdW-DF-cx): none, or under 0.05 eV, as the valence and conduction bands touch or nearly do. The density of states at the Fermi level, averaged over about 0.1 eV, is 0.17 per eV per atom."]}, "run_times": {"this_calculation": ["VASP, vdW-DF-cx single point, 14 runs: from 57 s (18 atoms, 64 k-points, light settings) to 51 min (36 atoms, 108 k-points, spin-polarised) on 32 vCPUs (AMD EPYC), summing to 2.3 h.", "The learned potential PET-OMat, finite-difference Hessian to precondition DFT's relaxation, 2 runs (18 atoms): 10 to 13 s each on 4 vCPUs (AMD EPYC).", "VASP, vdW-DF-cx relaxation, 2 runs (18 atoms, 100 k-points): 5.8 min (5 steps) and 7.1 min (spin-polarised, 4 steps) on 32 vCPUs (AMD EPYC).", "VASP, vdW-DF-cx single point with band energies, 3 runs (36 atoms, 144 k-points, spin-polarised): from 23 min (bands at 22 k-points) to 41 min (bands at 61 k-points) on 32 vCPUs (Intel Xeon), summing to 88 min.", "Together these used 126 vCPU-hours."]}}